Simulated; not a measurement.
{"formula": "PtAl6Ge2", "space_group": "P-62m", "property": "relaxed structure and formation energy", "method": {"name": "r²SCAN", "program": "dft", "known_error": "On alloys and other crystals with few anions or none in our tests, it missed measured formation enthalpies by 0.05 eV per atom and volumes by 1.5% on average. Its competing phases and elements may have used any of our builds. Put on one zero, their energies agreed within 0.13 meV per atom in nine of ten, but about one magnetic run in fifty ended in another state."}, "notes": ["A learned potential took the relaxation's first steps, and DFT finished it. No distortion of lower symmetry was looked for, except any that an order of spins or orbitals brings, so the crystal may be unstable against one.", "The values with spin–orbit coupling rest on a further run, with no atom moved. All the others leave it out.", "The hull is built from a list of measured and predicted phases of these elements, in the same method. Most of those were relaxed by a learned potential and then loosely by DFT, which in a few left the potential's cell as it was.", "In our tests the cohesive energies of 22 transition metals missed by 0.4 eV per atom on average, and a compound carries its elements' errors in proportion.", "The states at the Fermi level are averaged over about 0.1 eV.", "A label such as Al1 counts that element's sites, in the structure's order.", "The formation energy is relative to fcc Pt, fcc Al and diamond Ge.", "Our list of phases has no other structure of this formula, so none was compared."], "structure": {"cell": {"a": 6.674, "c": 3.909}, "sites": [["Pt", "1a", 0, 0, 0], ["Al", "3f", 0.3856, 0, 0], ["Al", "3g", 0.7482, 0, 0.5], ["Ge", "2d", "1/3", "2/3", 0.5]], "relaxed_in": "r²SCAN", "before_relaxation": {"source": "a calculated one from the Alexandria database", "space_group": "P-62m", "cell": {"a": 6.687, "c": 3.998}, "sites": [["Pt", "1a", 0, 0, 0], ["Al", "3f", 0.389, 0, 0], ["Al", "3g", 0.7502, 0, 0.5], ["Ge", "2d", "1/3", "2/3", 0.5]]}}, "values": {"formation_energy_eV_per_atom": -0.24, "energy_above_hull_meV_per_atom": 98, "cohesive_energy_eV_per_atom": 4.13, "band_gap_eV": 0.0, "states_at_fermi_level_per_eV_per_atom": 0.3, "unenhanced_sommerfeld_coefficient_mJ_per_K2_per_mol_of_atoms": 0.72, "density_g_per_cm3": 5.53, "volume_Å3_per_atom": 16.76, "magnetic_order": "none", "formation_energy_with_spin_orbit_eV_per_atom": -0.238, "band_gap_with_spin_orbit_eV": 0.0, "states_at_fermi_level_with_spin_orbit_per_eV_per_atom": 0.31, "dimensions_of_bonding": 3, "is_polar": false, "nearest_neighbours_Å": {"Al–Ge": 2.54, "Pt–Al": 2.57}, "neighbours": {"Pt": "9 Al (3 at 2.57 and 6 at 2.58 Å) [tricapped trigonal prism]", "Al1": "1 Pt at 2.57 Å, 4 Ge at 2.85 Å and 6 Al (4 at 2.99 and 2 at 3.11 Å)", "Al2": "2 Ge at 2.54 Å, 2 Pt at 2.58 Å and 8 Al (2 at 2.91, 4 at 2.99 and 2 at 3.11 Å)", "Ge": "9 Al (3 at 2.54 and 6 at 2.85 Å)"}, "shortest_distances_of_other_pairs_Å": {"Ge–Ge": 3.85, "Pt–Pt": 3.91}, "lowest_mixture_of_other_formulas": [{"formula": "PtAl4Ge", "space_group": "P4/mmm", "share_of_atoms": 0.667, "formation_energy_eV_per_atom": -0.507, "structure_is_by_analogy": true}, {"formula": "Al", "share_of_atoms": 0.222}, {"formula": "Ge", "share_of_atoms": 0.111}], "energy_above_that_mixture_meV_per_atom": 98}, "notes_on_the_results": {"notes": ["No moments survive from a start with parallel spins."]}, "run_times": {"relaxation_and_ground_state": ["The learned potential PET-MAD, first guess at the structure, which DFT may not use (9 atoms): 21 s on 4 vCPUs (AMD EPYC).", "r²SCAN single point, 4 runs (9 atoms): from 9 s (243 k-points, light settings) to 17 s (243 k-points, spin-polarised, light settings) on 4 vCPUs (Intel Xeon), summing to 55 s.", "r²SCAN relaxation (9 atoms, 360 k-points, 6 steps): 20 s on 4 vCPUs (Intel Xeon).", "r²SCAN relaxation (9 atoms, 832 k-points, 5 steps): 18 s on 16 vCPUs (Intel Xeon).", "r²SCAN single point with band energies (9 atoms, 360 k-points, bands at 144 k-points): 10 s on 16 vCPUs (Intel Xeon).", "r²SCAN single point with density of states (9 atoms, 200 k-points, 1,600-point k-mesh for the density of states): 15 s on 4 vCPUs (Intel Xeon).", "r²SCAN+SOC single point with density of states (9 atoms, 200 k-points, 1,600-point k-mesh for the density of states): 23 s on 16 vCPUs (Intel Xeon).", "Together these used 21 vCPU-minutes."]}}